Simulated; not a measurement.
{"formula": "Cs2Pb2I5Br", "space_group": "Amm2", "property": "electric field gradients and quadrupole couplings", "method": {"name": "r²SCAN+rVV10", "program": "dft", "known_error": "In our tests on 74 crystals, 83 quadrupole couplings of various elements lay typically 10% from the measured ones, and within 25% four times in five, though small ones can be far off."}, "notes": ["The gradients are for atoms at rest. Vzz is the tensor's principal value of largest size. A coupling is the size of eQVzz/h, for the isotope's tabulated quadrupole moment Q (Stone, IAEA, INDC(NDS)-0833, 2021). A site's number counts its element's sites in the structure's order.", "Spin–orbit coupling is left out, which can move the gradients at and beside Pb and I. In our tests it moved some heavy elements' by next to nothing, and Bi's in Bi₂Se₃ by over half.", "We haven't compared a gradient at Pb with measurement, so the known error doesn't cover it.", "The remaining notes are on the crystal's structure and ground state.", "Without spin–orbit coupling, the gap in r²SCAN+rVV10 of a compound of Pb, Bi or Po can be far wider than the real one, as it is in PbTe and Bi₂Te₃.", "With spin–orbit coupling a gap in r²SCAN+rVV10 is usually too narrow, so it needn't be nearer the real one than the gap without."], "caution": "The crystal's structure or ground state is in some doubt; see the notes after the results.", "structure": {"cell": {"a": 6.369, "b": 11.766, "c": 12.271}, "sites": [["Cs", "2a", 0, 0, 0], ["Cs", "2a", 0, 0, 0.4559], ["Pb", "4e", 0.5, 0.2355, 0.6998], ["I", "2b", 0.5, 0, 0.2601], ["I", "4d", 0, 0.2311, 0.7097], ["I", "4e", 0.5, 0.1841, 0.9532], ["Br", "2b", 0.5, 0, 0.6136]], "relaxed_in": "r²SCAN+rVV10", "starting_structure": "a calculated one, made by putting other elements into a structure from the Materials Project or the Crystallography Open Database and relaxing it with the learned potential PET-OMat"}, "values": {"sites": {"Cs1": {"Vzz_1e21_V_per_m2": 4.52, "asymmetry": 0.67, "isotope": "133Cs", "quadrupole_coupling_size_MHz": 0.375, "highest_NQR_line_MHz": 0.077}, "Cs2": {"Vzz_1e21_V_per_m2": 4.76, "asymmetry": 0.62, "isotope": "133Cs", "quadrupole_coupling_size_MHz": 0.395, "highest_NQR_line_MHz": 0.081}, "Pb": {"Vzz_1e21_V_per_m2": -3.54, "asymmetry": 0.03}, "I1": {"Vzz_1e21_V_per_m2": 27.9, "asymmetry": 0.17, "isotope": "127I", "quadrupole_coupling_size_MHz": 464, "highest_NQR_line_MHz": 138}, "I2": {"Vzz_1e21_V_per_m2": 31.7, "asymmetry": 0.02, "isotope": "127I", "quadrupole_coupling_size_MHz": 527, "highest_NQR_line_MHz": 158}, "I3": {"Vzz_1e21_V_per_m2": 31.5, "asymmetry": 0.09, "isotope": "127I", "quadrupole_coupling_size_MHz": 523, "highest_NQR_line_MHz": 157}, "Br": {"Vzz_1e21_V_per_m2": 18.0, "asymmetry": 0.2, "Vzz_axis": "along b", "isotope": "79Br", "quadrupole_coupling_size_MHz": 135, "highest_NQR_line_MHz": 67.8}}}, "ground_state": {"method": "r²SCAN+rVV10", "program": "dft", "energy_above_hull_meV_per_atom": 32, "magnetic_order": "none"}, "notes_on_the_results": {"notes": ["By Löwdin's projections, Br's p orbital along the axis of Vzz holds 1.67 electrons, and the two across it 1.87 each on average. These counts move charge from anions to cations, so they compare only between sites with like neighbours, and to about 0.03 electron. In our tests an imbalance of under 0.2 electron followed the gradient poorly.", "The remaining notes are on the crystal's structure and ground state.", "The crystal's relaxation moved far from the starting structure."]}, "run_times": {"this_property": ["r²SCAN+rVV10 single point with electric field gradients (10 atoms, 90 k-points): 44 s on 4 vCPUs (Intel Xeon).", "r²SCAN+rVV10 single point (10 atoms, 90 k-points): 70 s on 4 vCPUs (Intel Xeon).", "Together these used 7.6 vCPU-minutes."]}}